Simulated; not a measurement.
{"formula": "CdSiP2", "space_group": "I-42d", "property": "band gap under pressure", "method": {"name": "r²SCAN, from cells of slightly less and more volume with the shape and atoms relaxed, at 0 K", "program": "dft", "known_error": "In our tests of r²SCAN on nine mostly stiff crystals without moments, the gap's dE/d ln V was on average 1.0 eV from the measured one and its dE/dP 7 meV per GPa, though a soft crystal's error per GPa can be many times that."}, "notes": ["The remaining notes are on the crystal's structure and ground state.", "The gap in r²SCAN is typically 20 to 30% too narrow, by our tests."], "structure": {"cell": {"a": 5.696, "c": 10.476}, "sites": [["Cd", "4a", 0, 0, 0], ["Si", "4b", 0, 0, 0.5], ["P", "8d", 0.2963, 0.25, 0.125]], "relaxed_in": "r²SCAN", "starting_structure": "a calculated one from the Open Quantum Materials Database"}, "values": {"gap_slope_with_pressure_meV_per_GPa": -28.6, "gap_slope_with_log_volume_eV": 2.38, "least_direct_gap_slope_with_log_volume_eV": 2.38, "hydrostatic_bulk_modulus_GPa": 83.1}, "measured": ["Measured: bulk modulus 97 GPa (chalcopyrite).", "Measured: pressure slope of the gap -7 meV/GPa (chalcopyrite, pseudodirect gap, absorption)."], "ground_state": {"method": "r²SCAN", "program": "dft", "energy_above_hull_meV_per_atom": 0, "band_gap_eV": 1.6, "magnetic_order": "none"}, "notes_on_the_results": {"notes": ["With 2% less and more volume (steps of 0.02 in ln V), and the shape and atoms relaxed, the pressure changes by +1.74 and −1.59 GPa, which is a bulk modulus of 83.1 GPa. Each 1% of volume changes a by 0.32% and c by 0.37%.", "The r²SCAN gap changes by −49 meV when squeezed and by +47 meV when stretched, so dE/d ln V is 2.38 eV and dE/dP is −28.6 meV per GPa.", "The gap stays direct, so the least direct gap has nearly the same slope."]}, "run_times": {"this_property": ["r²SCAN relaxation in a fixed cell, 5 runs (8 atoms, 245 k-points): from 8 s (1 step) to 18 s (3 steps) on 4 vCPUs (AMD EPYC), summing to 59 s.", "r²SCAN single point with band energies, 3 runs (8 atoms, 75 k-points, bands at 37 k-points): 7 s each on 4 vCPUs (AMD EPYC), summing to 21 s.", "Together these used 5.3 vCPU-minutes."]}}